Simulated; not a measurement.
{"formula": "NaTl2US4", "space_group": "P2/m", "property": "altermagnetism and spin splitting", "method": {"name": "r²SCAN+rVV10", "program": "dft", "known_error": "Its classing of a given order agreed with a second analysis for all 137 antiferromagnets in our tests, so it is as sure as the calculated order and structure."}, "notes": ["The values leave out spin–orbit coupling.", "The remaining notes are on the crystal's structure and ground state.", "A partly filled 5f shell has several states in r²SCAN, and a calculation can end in one that is up to 0.1 eV per atom above the lowest, with another gap and another ranking of the magnetic orders.", "The moments on uranium are the spins alone, without the orbital moment, which opposes the spin and is usually as large or larger. The real moments on uranium, and their order, may be quite different, or they may vanish.", "r²SCAN puts the filled 5f levels of uranium too high and the empty ones too low, so the real gap may be much wider than r²SCAN's.", "With spin–orbit coupling a gap in r²SCAN+rVV10 is usually too narrow, so it needn't be nearer the real one than the gap without.", "r²SCAN+rVV10 can choose the wrong magnetic order, or give one to a crystal that really has none."], "values": {"is_altermagnet": false, "largest_spin_moment_within_a_sphere_μB": 1.2}, "structure": {"cell": {"a": 6.842, "b": 4.066, "c": 7.695, "beta": 107.11}, "sites": [["Na", "1a", 0, 0, 0], ["Tl", "1f", 0, 0.5, 0.5], ["Tl", "1g", 0.5, 0, 0.5], ["U", "1e", 0.5, 0.5, 0], ["S", "2m", 0.2846, 0, 0.8019], ["S", "2n", 0.2681, 0.5, 0.2022]], "relaxed_in": "r²SCAN+rVV10", "starting_structure": "a calculated one from the Alexandria database"}, "ground_state": {"method": "r²SCAN+rVV10", "program": "dft", "energy_above_hull_meV_per_atom": 13, "magnetic_order": "antiferromagnetic"}, "notes_on_the_results": {"notes": ["In the calculated order, spins are opposed in all of the U–U pairs at 4.07 Å. The real crystal's pattern can be another.", "It isn't an altermagnet, since a translation takes one spin's atoms to the other's, which makes the two spins' bands the same at every k-point. None of the orders that were searched is one."]}}